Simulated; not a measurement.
{"formula": "LiTl2Np3O12", "space_group": "R-3m", "property": "Bader charges", "method": {"name": "r²SCAN, with Bader's analysis of the density", "program": "our DFT code", "known_error": "In our tests on over 100 crystals, our DFT code's and VASP's mean charges of an element differed by 0.01 e in the median, and by about 0.3 e at most, in perchlorates, where our DFT code's match a calculation with all the electrons."}, "notes": ["Sites are numbered by element in the order of the structure's list, and are given only where an element's atoms differ by 0.05 e or more.", "A Bader charge is not an oxidation state: in a salt it's usually smaller, and in an alloy it also counts how the atoms share the space.", "Our own script averages the atoms' charges, and gives any maximum of the density on a bond between two like atoms of a non-metal or metalloid to those atoms.", "The values leave out spin–orbit coupling.", "The remaining notes are on the crystal's structure and ground state.", "The ground state's two gaps alone don't show whether spin–orbit coupling has inverted the bands.", "Where empty 5f levels set the gap, that in r²SCAN can be far narrower than a hybrid functional's, and we haven't tested it against measurement.", "With spin–orbit coupling a gap in r²SCAN is usually too narrow, unless the bands are inverted, so it needn't be nearer the real one than the gap without."], "values": {"mean_charges_e": {"Li": 0.91, "Tl": 0.88, "Np": 2.97, "O": -0.97}, "charges_of_unlike_sites_e": {"O1": -0.89, "O2": -1.04}, "mean_basin_volumes_Å3": {"Li": 2.9, "Tl": 35.5, "Np": 13.3, "O": 15.8}}, "structure": {"cell": {"a": 7.844, "c": 17.142}, "sites": [["Li", "3a", 0, 0, 0], ["Tl", "6c", 0, 0, 0.39], ["Np", "9d", 0.5, 0, 0.5], ["O", "18h", 0.1263, 0.8737, 0.9335], ["O", "18h", 0.1326, 0.8674, 0.1941]], "relaxed_in": "r²SCAN", "starting_structure": "a calculated one from the Alexandria database"}, "ground_state": {"method": "r²SCAN", "program": "our DFT code", "energy_above_hull_meV_per_atom": 87, "magnetic_order": "none"}, "run_times": {"this_property": ["Our DFT code, r²SCAN single point with Bader charges (18 atoms, 5×5×5 k-mesh): 49 s on 4 vCPUs (Intel Xeon)."]}}